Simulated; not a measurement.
{"formula": "CuTi3V2(PO4)6", "space_group": "P1", "property": "magnetic ground state among collinear orders", "method": {"name": "r²SCAN+U (U = 1.4 eV on Ti and 1 eV on V)", "program": "dft", "known_error": "On oxides and halides with a U in our tests, it told rightly whether a magnet has a net moment or is an antiferromagnet in 158 of 184, missed measured ordered moments by 0.3 μB on average, and gave an order to 10 of 11 that really have none. Its competing phases and elements may have used any of our builds. Put on one zero, their energies agreed within 0.13 meV per atom in nine of ten, but about one magnetic run in fifty ended in another state."}, "notes": ["The moments are spins alone, and a site's is that within a sphere whose radius is about 0.4 of its atom's shortest bond.", "A label such as Ti1 counts that element's sites, in the structure's order.", "r²SCAN binds monovalent Cu in oxides too weakly against divalent Cu and the metal, by about 0.1 eV for each Cu atom in our test against measurement. So it makes Cu₂O unstable against CuO and Cu, though the real one is stable."], "caution": "Some of these results are doubtful; see the notes after them.", "structure": {"cell": {"a": 8.427, "b": 8.448, "c": 8.505, "alpha": 60.87, "beta": 60.56, "gamma": 61.27}, "sites": [["Cu", "1a", 0, 0, 0], ["Ti", "1a", 0.2846, 0.2809, 0.2928], ["Ti", "1a", 0.4946, 0.4939, 0.5066], ["Ti", "1a", 0.7874, 0.7836, 0.7971], ["V", "1a", 0.1416, 0.1354, 0.1496], ["V", "1a", 0.6405, 0.6374, 0.6494], ["P", "1a", 0.0979, 0.6813, 0.4042], ["P", "1a", 0.1887, 0.5961, 0.9054], ["P", "1a", 0.3904, 0.0913, 0.6943], ["P", "1a", 0.6033, 0.8912, 0.1937], ["P", "1a", 0.6849, 0.3911, 0.1067], ["P", "1a", 0.8926, 0.1886, 0.6066], ["O", "1a", 0.0222, 0.646, 0.8412], ["O", "1a", 0.0558, 0.1915, 0.4094], ["O", "1a", 0.101, 0.8711, 0.2487], ["O", "1a", 0.143, 0.5169, 0.3412], ["O", "1a", 0.1664, 0.7445, 0.9666], ["O", "1a", 0.1961, 0.3971, 0.0647], ["O", "1a", 0.228, 0.0888, 0.8858], ["O", "1a", 0.2489, 0.6196, 0.4915], ["O", "1a", 0.3311, 0.1334, 0.5302], ["O", "1a", 0.3852, 0.5661, 0.7409], ["O", "1a", 0.4055, 0.0517, 0.2037], ["O", "1a", 0.4691, 0.2481, 0.6396], ["O", "1a", 0.5251, 0.3227, 0.1474], ["O", "1a", 0.5517, 0.8958, 0.7118], ["O", "1a", 0.5727, 0.7311, 0.3915], ["O", "1a", 0.615, 0.4754, 0.2625], ["O", "1a", 0.6452, 0.8243, 0.0334], ["O", "1a", 0.7005, 0.5513, 0.9096], ["O", "1a", 0.7321, 0.3845, 0.5715], ["O", "1a", 0.7611, 0.9505, 0.1595], ["O", "1a", 0.8262, 0.022, 0.6589], ["O", "1a", 0.876, 0.2381, 0.1091], ["O", "1a", 0.8984, 0.6972, 0.5642], ["O", "1a", 0.9494, 0.1711, 0.7551]], "relaxed_in": "r²SCAN+U (U = 1.4 eV on Ti and 1 eV on V)", "starting_structure": "a calculated one from the Materials Project"}, "values": {"magnetic_order": "ferrimagnetic", "kind_of_order_is_decided_in_this_method": false, "net_moment_μB_per_formula_unit": 5.0, "magnetisation_T": 0.13, "site_moments_μB": {"Cu": -0.74, "Ti1": 0.06, "V2": 2.28, "V1": 2.2, "O20": -0.04, "O7": -0.05}, "list_of_orders_from_another_structure_or_filling": [{"order": "the ground state's order (spins opposed in all of the Cu–V1 pairs at 2.93 Å, all of the Cu–V2 pairs at 4.96 Å and none of the V1–V2 pairs at 6.03 Å)", "energy_meV_per_magnetic_atom": -7.5}, {"order": "spins opposed in all of the Cu–V1 pairs at 2.93 Å, half of the Cu–V2 pairs at 4.96 Å and none of the V1–V2 pairs at 6.03 Å", "energy_meV_per_magnetic_atom": -7.1}, {"order": "spins opposed in all of the Cu–V1 pairs at 2.93 Å, half of the Cu–V2 pairs at 4.96 Å and all of the V1–V2 pairs at 6.03 Å", "energy_meV_per_magnetic_atom": -7.1}, {"order": "parallel spins", "energy_meV_per_magnetic_atom": 0}]}, "ground_state": {"method": "r²SCAN+U", "program": "dft", "energy_above_hull_meV_per_atom": 68}, "notes_on_the_results": {"notes": ["By their coarse meshes of k-points, the list's energies can be several meV off.", "The runs in the list of orders had another structure, spin state or filling of the orbitals than the ground state, so their energies don't measure the coupling of its spins.", "The crystal's relaxation began in space group R3 with 36 atoms in the primitive cell, and didn't keep that symmetry.", "The magnetic order is undecided, since the lowest states are too close to rank with confidence. One of them has opposed spins and no net moment, and the values are for another. Spins are opposed in all of the Cu–V1 pairs at 2.93 Å.", "This is the lowest state found from 29 collinear starts. The list's distances and energies, per Cu or V atom, are from rougher runs with fewer k-points, on one structure close to the final one. With the two compared states relaxed and with the full k-points, this state lies 6.5 meV per Cu or V atom below parallel spins. The list leaves out further states, from −6.8 up.", "The starting structure's symmetry leaves electrons in a partly filled degenerate level, so strains that split it were tried too, and led to this state.", "Parallel spins gain 79 meV per Cu or V atom on leaving the crystal's symmetry, under which the electrons share a degenerate level's orbitals equally. That comes from filling some of those orbitals rather than others, together with the distortion, and mostly from the filling if the atoms hardly move. The comparison of the orders allows for it.", "The electrons with a U may settle in several states, and this is the lowest that a search found in this cell.", "The crystal has moments on Cu, which has no U, and in our tests on such compounds the gap in r²SCAN+U was typically a third of HSE06's."]}}